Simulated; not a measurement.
{"formula": "Cd5TeS4", "space_group": "I-4m2", "property": "second-order optical susceptibility", "method": {"name": "r²SCAN perturbation theory to third order, for the electrons at low frequency with the ions held, on the structure from r²SCAN+rVV10", "program": "The DFT code, with our own scripts for the figures over directions", "known_error": "In our tests on CdTe, ZnGeP₂, GaAs and ZnO, whose gaps in r²SCAN are under 1.5 eV, the largest entries were 1.2, 1.2, 1.35 and 3.2 times those measured with infrared light (ZnO's by Zu et al., arXiv:2304.14532), and a smaller entry was far rougher."}, "notes": ["The response has local fields but no excitons, and keeps r²SCAN's own gap, which is about 1.0 eV on its k-mesh, though a mesh can miss the band edges.", "d is half of χ⁽²⁾, in Voigt's notation with x, y and z along a, b and c. Symmetry, and Kleinman's at low frequency, gives the entries that aren't listed, and all change sign in the inverted crystal.", "A powder's d is Kurtz and Perry's root mean square over orientations, which ignores phase matching. The largest d is a size, without its sign.", "The values leave out spin–orbit coupling.", "The remaining notes are on the crystal's structure and ground state.", "Without spin–orbit coupling, a narrow gap in r²SCAN+rVV10 of a compound of Sb, Te, Hg or Tl can be too wide as well as too narrow.", "With spin–orbit coupling a gap in r²SCAN+rVV10 is usually too narrow, so it needn't be nearer the real one than the gap without."], "caution": "The crystal's structure or ground state is in some doubt; see the notes after the results.", "values": {"powder_d_pm_per_V": 16.2, "largest_d_with_pump_and_harmonic_polarised_alike_pm_per_V": 22.1, "light_polarised_for_that_d": "at θ = 55° from z and φ = 0° from x", "d_pm_per_V": {"d31": -19.2}, "refractive_indices_for_light_polarised": {"across c": 2.466, "along c": 2.432}, "miller_ratio_pm_per_V": 0.128}, "structure": {"cell": {"a": 4.256, "c": 29.538}, "sites": [["Cd", "2a", 0, 0, 0], ["Cd", "4e", 0, 0, 0.1896], ["Cd", "4e", 0, 0, 0.4056], ["Te", "2c", 0, 0.5, 0.25], ["S", "4f", 0, 0.5, 0.0472], ["S", "4f", 0, 0.5, 0.6418]], "relaxed_in": "r²SCAN+rVV10", "starting_structure": "a calculated one from the Materials Project"}, "ground_state": {"method": "r²SCAN+rVV10", "program": "dft", "energy_above_hull_meV_per_atom": 23, "magnetic_order": "none"}, "notes_on_the_results": {"notes": ["Miller's ratio is the powder's d over the cube of the mean linear susceptibility. The run bounds its own numerical error at 0.01 pm/V in an entry of d.", "The remaining notes are on the crystal's structure and ground state.", "Learned potentials relaxed some other structures of this formula and put them higher, and DFT didn't calculate them, so one may still be lower."]}, "run_times": {"this_property": ["r²SCAN DFPT Raman tensors and χ⁽²⁾ with their ground state (10 atoms, 49 k-points, 648-point k-mesh for the density and further k-points of its own for the field's response): 11 min on 16 vCPUs (AMD EPYC)."]}}